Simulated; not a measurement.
{"series": "Fluorite oxides with 1 Mg on cation sites and 1 anion vacancy, in a cell of 32 formula units, as a (001) film at +3% strain", "what_changes": "the host", "about": "These values are gathered from the members' own records, and the series may have further members that aren't given here. A pair of members is compared in the methods that have both. The methods disagree on it if two put it in opposite orders, each by more than any stated margin, and it's otherwise too close to tell if one is within that margin. Signs are counted likewise. A percentage is null where the mean size is within the margin. Agreement between methods doesn't show that they're right.", "quantities": [{"quantity": "the monoclinic (P2₁/c) phase's energy over that of the polar phase in the film's named orientation, in meV per formula unit", "methods_and_checks": ["DFT, from structures that the learned potential PET-MAD proposed. Each semilocal functional has its own relaxations, and any other method is a single point on those of r²SCAN+rVV10. A film is a bulk cell, strained from its own composition's stress-free polar phase. This phase takes its lowest orientation on that plane in r²SCAN+rVV10, while the polar one that it's set against isn't turned. The other methods mostly keep that orientation, which needn't be their lowest. The nearest checks against measurements follow, for r²SCAN+rVV10. The tetragonal phase's energy over the monoclinic's at 0 K, against the heats of that change in hot HfO2 and ZrO2: 28% too high on 2 values (mark 30%); the change is 98% off. This missed our marks. Whether the dopants with which one lab found a high remanent polarisation (Y, La, Sr, Ba, Nd, Sm and Er) favour polar over monoclinic HfO2, at 6.25%, more than those with a low one (Al, Ga, In, Mg, Co and Ni): 42 of 42 pairs go the right way. This met our marks. The order within either group wasn't tested. Which way HfO2's phases move with more Y, Sr, Ba, Mg or Ce, against experiment: 5 of 6 go the right way. This met our marks. The wrong one is Mg's."], "members": [{"member": "Hf0.5Zr0.5O2", "note": "The polar phase isn't kept in r²SCAN.", "r²SCAN+rVV10": -101.5, "PBEsol": -116.3, "LDA": -109.1, "HSE06": -123.2}, {"member": "HfO2", "note": "The polar phase isn't kept in r²SCAN.", "r²SCAN+rVV10": -110.9, "PBEsol": -123.5, "LDA": -117.6, "HSE06": -123.3}, {"member": "ZrO2", "r²SCAN+rVV10": -94.5, "r²SCAN": -106.3, "PBEsol": -110.9, "LDA": -103.0, "HSE06": -122.3}], "agreement": {"margin": 2.0, "all methods": {"on_each_member's_sign": {"agree": 3, "disagree": 0}, "on_each_pair's_order": {"agree": 0, "disagree": 0, "too_close_to_tell": 3}}, "PBEsol against r²SCAN+rVV10": {"on_each_member's_sign": {"agree": 3, "disagree": 0}, "on_each_pair's_order": {"agree": 3, "disagree": 0}, "mean_difference": -14.6, "mean_absolute_difference_as_percent_of_the_mean_size": 14.3, "mean_absolute_difference_in_changes_between_members_as_percent_of_their_mean_size": 23.2}, "LDA against r²SCAN+rVV10": {"on_each_member's_sign": {"agree": 3, "disagree": 0}, "on_each_pair's_order": {"agree": 3, "disagree": 0}, "mean_difference": -7.6, "mean_absolute_difference_as_percent_of_the_mean_size": 7.4, "mean_absolute_difference_in_changes_between_members_as_percent_of_their_mean_size": 11.0}, "HSE06 against r²SCAN+rVV10": {"on_each_member's_sign": {"agree": 3, "disagree": 0}, "on_each_pair's_order": {"agree": 0, "disagree": 0, "too_close_to_tell": 3}, "mean_difference": -20.6, "mean_absolute_difference_as_percent_of_the_mean_size": 20.2, "mean_absolute_difference_in_changes_between_members_as_percent_of_their_mean_size": 93.9}}}, {"quantity": "the best-oriented polar phase's energy over that of the polar phase in the film's named orientation, in meV per formula unit", "methods_and_checks": ["DFT, from structures that the learned potential PET-MAD proposed. Each semilocal functional has its own relaxations, and any other method is a single point on those of r²SCAN+rVV10. A film is a bulk cell, strained from its own composition's stress-free polar phase. This phase takes its lowest orientation on that plane in r²SCAN+rVV10, while the polar one that it's set against isn't turned. The other methods mostly keep that orientation, which needn't be their lowest. The nearest checks against measurements follow, for r²SCAN+rVV10. The tetragonal phase's energy over the monoclinic's at 0 K, against the heats of that change in hot HfO2 and ZrO2: 28% too high on 2 values (mark 30%); the change is 98% off. This missed our marks. Whether the dopants with which one lab found a high remanent polarisation (Y, La, Sr, Ba, Nd, Sm and Er) favour polar over monoclinic HfO2, at 6.25%, more than those with a low one (Al, Ga, In, Mg, Co and Ni): 42 of 42 pairs go the right way. This met our marks. The order within either group wasn't tested. Which way HfO2's phases move with more Y, Sr, Ba, Mg or Ce, against experiment: 5 of 6 go the right way. This met our marks. The wrong one is Mg's."], "members": [{"member": "Hf0.5Zr0.5O2", "note": "The polar phase isn't kept in r²SCAN.", "r²SCAN+rVV10": -24.5, "PBEsol": -22.6, "LDA": -22.8, "HSE06": -22.9}, {"member": "HfO2", "note": "The polar phase isn't kept in r²SCAN.", "r²SCAN+rVV10": -26.4, "PBEsol": -24.0, "LDA": -24.4, "HSE06": -21.8}, {"member": "ZrO2", "r²SCAN+rVV10": -22.7, "r²SCAN": -22.1, "PBEsol": -21.1, "LDA": -21.4, "HSE06": -23.2}], "agreement": {"margin": 2.0, "all methods": {"on_each_member's_sign": {"agree": 3, "disagree": 0}, "on_each_pair's_order": {"agree": 0, "disagree": 0, "too_close_to_tell": 3}}, "PBEsol against r²SCAN+rVV10": {"on_each_member's_sign": {"agree": 3, "disagree": 0}, "on_each_pair's_order": {"agree": 1, "disagree": 0, "too_close_to_tell": 2}, "mean_difference": 1.97, "mean_absolute_difference_as_percent_of_the_mean_size": 8.0, "mean_absolute_difference_in_changes_between_members_as_percent_of_their_mean_size": 21.6}, "LDA against r²SCAN+rVV10": {"on_each_member's_sign": {"agree": 3, "disagree": 0}, "on_each_pair's_order": {"agree": 1, "disagree": 0, "too_close_to_tell": 2}, "mean_difference": 1.67, "mean_absolute_difference_as_percent_of_the_mean_size": 6.8, "mean_absolute_difference_in_changes_between_members_as_percent_of_their_mean_size": 18.9}, "HSE06 against r²SCAN+rVV10": {"on_each_member's_sign": {"agree": 3, "disagree": 0}, "on_each_pair's_order": {"agree": 0, "disagree": 0, "too_close_to_tell": 3}, "mean_difference": 1.9, "mean_absolute_difference_as_percent_of_the_mean_size": 9.1, "mean_absolute_difference_in_changes_between_members_as_percent_of_their_mean_size": 137.8}}}, {"quantity": "the polar phase's gap, in eV", "methods_and_checks": ["DFT, from structures that the learned potential PET-MAD proposed. Each semilocal functional has its own relaxations, and any other method is a single point on those of r²SCAN+rVV10. A film is a bulk cell, strained from its own composition's stress-free polar phase. The gap counts a defect's level. The nearest checks against measurements follow. The HSE06 gap, against a film of Hf0.5Zr0.5O2: 6% too high on 1 value (mark 10%). This met our marks."], "members": [{"member": "Hf0.5Zr0.5O2", "note": "The polar phase isn't kept in r²SCAN.", "r²SCAN+rVV10": 4.05, "PBEsol": 3.66, "LDA": 3.59, "HSE06": 5.22}, {"member": "HfO2", "note": "The polar phase isn't kept in r²SCAN.", "r²SCAN+rVV10": 4.18, "PBEsol": 3.79, "LDA": 3.68, "HSE06": 5.38}, {"member": "ZrO2", "r²SCAN+rVV10": 3.98, "r²SCAN": 4.1, "PBEsol": 3.6, "LDA": 3.53, "HSE06": 5.14}], "agreement": {"margin": 0.03, "all methods": {"on_each_member's_sign": {"agree": 3, "disagree": 0}, "on_each_pair's_order": {"agree": 3, "disagree": 0}}, "PBEsol against r²SCAN+rVV10": {"on_each_member's_sign": {"agree": 3, "disagree": 0}, "on_each_pair's_order": {"agree": 3, "disagree": 0}, "mean_difference": -0.387, "mean_absolute_difference_as_percent_of_the_mean_size": 9.5, "mean_absolute_difference_in_changes_between_members_as_percent_of_their_mean_size": 5.0}, "LDA against r²SCAN+rVV10": {"on_each_member's_sign": {"agree": 3, "disagree": 0}, "on_each_pair's_order": {"agree": 3, "disagree": 0}, "mean_difference": -0.47, "mean_absolute_difference_as_percent_of_the_mean_size": 11.5, "mean_absolute_difference_in_changes_between_members_as_percent_of_their_mean_size": 25.0}, "HSE06 against r²SCAN+rVV10": {"on_each_member's_sign": {"agree": 3, "disagree": 0}, "on_each_pair's_order": {"agree": 3, "disagree": 0}, "mean_difference": 1.18, "mean_absolute_difference_as_percent_of_the_mean_size": 28.9, "mean_absolute_difference_in_changes_between_members_as_percent_of_their_mean_size": 20.0}}}, {"quantity": "the barrier to uniform reversal across the cation planes, in meV per formula unit", "methods_and_checks": ["DFT, from structures that the learned potential PET-MAD proposed. Each semilocal functional has its own relaxations, and any other method is a single point on those of r²SCAN+rVV10. A film is a bulk cell, strained from its own composition's stress-free polar phase. A barrier is its top over the starting state, so it leaves out the larger climb from any lower structure on the way. Barriers have no measured values. The nearest checks against measurements follow, for r²SCAN+rVV10. The steepest slope of a uniform reversal's energy against its polarisation, on the route where it's least, against the coercive fields along c of (111) HfO2 films with Ce, Y or Zr: 7.7 times as large on 5 values (mark 50%). This missed our marks. Films switch by nuclei and moving walls."], "members": [{"member": "Hf0.5Zr0.5O2", "note": "The polar phase isn't kept in r²SCAN.", "r²SCAN+rVV10": 156.0, "PBEsol": 155.5, "LDA": 139.0, "HSE06": 195.5}, {"member": "HfO2", "note": "The polar phase isn't kept in r²SCAN.", "r²SCAN+rVV10": 169.3, "PBEsol": 168.6, "LDA": 152.2, "HSE06": 206.3}, {"member": "ZrO2", "r²SCAN+rVV10": 142.2, "r²SCAN": 164.2, "PBEsol": 142.5, "LDA": 124.6, "HSE06": 186.4}], "agreement": {"margin": 2.0, "all methods": {"on_each_member's_sign": {"agree": 3, "disagree": 0}, "on_each_pair's_order": {"agree": 3, "disagree": 0}}, "PBEsol against r²SCAN+rVV10": {"on_each_member's_sign": {"agree": 3, "disagree": 0}, "on_each_pair's_order": {"agree": 3, "disagree": 0}, "mean_difference": -0.3, "mean_absolute_difference_as_percent_of_the_mean_size": 0.3, "mean_absolute_difference_in_changes_between_members_as_percent_of_their_mean_size": 3.7}, "LDA against r²SCAN+rVV10": {"on_each_member's_sign": {"agree": 3, "disagree": 0}, "on_each_pair's_order": {"agree": 3, "disagree": 0}, "mean_difference": -17.2, "mean_absolute_difference_as_percent_of_the_mean_size": 11.1, "mean_absolute_difference_in_changes_between_members_as_percent_of_their_mean_size": 2.2}, "HSE06 against r²SCAN+rVV10": {"on_each_member's_sign": {"agree": 3, "disagree": 0}, "on_each_pair's_order": {"agree": 3, "disagree": 0}, "mean_difference": 40.2, "mean_absolute_difference_as_percent_of_the_mean_size": 25.8, "mean_absolute_difference_in_changes_between_members_as_percent_of_their_mean_size": 26.6}}}, {"quantity": "the barrier on the lowest free path found, in meV per formula unit", "methods_and_checks": ["DFT, from structures that the learned potential PET-MAD proposed. Each semilocal functional has its own relaxations, and any other method is a single point on those of r²SCAN+rVV10. A film is a bulk cell, strained from its own composition's stress-free polar phase. A barrier is its top over the starting state, so it leaves out the larger climb from any lower structure on the way. On a free path the rows of atoms needn't reverse in step, so its barrier depends on the cell's size. The main method is r²SCAN+rVV10. The other methods have only the saddle that is highest in the main one. Barriers have no measured values. The nearest checks against measurements follow, for r²SCAN+rVV10. The steepest slope of a uniform reversal's energy against its polarisation, on the route where it's least, against the coercive fields along c of (111) HfO2 films with Ce, Y or Zr: 7.7 times as large on 5 values (mark 50%). This missed our marks. Films switch by nuclei and moving walls."], "members": [{"member": "Hf0.5Zr0.5O2", "note": "The polar phase isn't kept in r²SCAN. Its rows are in step at its top. Its own record lists a doubt. In PBEsol no saddle was found near the free path's top, so it has no value there. In PET-MAD the free path passes through a structure 105 meV per formula unit below both polar states. The barrier that is given counts from the start, and the climb out of that structure is larger. The structure found as the free path's top lies no higher than an end of its path in HSE06 (3.8 meV per formula unit), so it's no top there, and isn't given as a barrier.", "r²SCAN+rVV10": 7.4, "LDA": 13.0}, {"member": "HfO2", "note": "The polar phase isn't kept in r²SCAN. Its rows are in step at its top. Its own record lists a doubt. In PET-MAD the free path passes through a structure 116 meV per formula unit below both polar states. The barrier that is given counts from the start, and the climb out of that structure is larger. The structure found as the free path's top lies no higher than an end of its path in HSE06 (7.7 meV per formula unit), so it's no top there, and isn't given as a barrier.", "r²SCAN+rVV10": 9.8, "PBEsol": 8.3, "LDA": 12.3}, {"member": "ZrO2", "note": "Its rows are in step at its top. Its own record lists a doubt. In PET-MAD the free path passes through a structure 92 meV per formula unit below both polar states. The barrier that is given counts from the start, and the climb out of that structure is larger. The structure found as the free path's top lies no higher than an end of its path in HSE06 (5.1 meV per formula unit), so it's no top there, and isn't given as a barrier.", "r²SCAN+rVV10": 9.0, "r²SCAN": 8.3, "PBEsol": 7.5, "LDA": 11.5}], "agreement": {"margin": 2.0, "all methods": {"on_each_member's_sign": {"agree": 3, "disagree": 0}, "on_each_pair's_order": {"agree": 0, "disagree": 0, "too_close_to_tell": 3}}, "LDA against r²SCAN+rVV10": {"on_each_member's_sign": {"agree": 3, "disagree": 0}, "on_each_pair's_order": {"agree": 0, "disagree": 0, "too_close_to_tell": 3}, "mean_difference": 3.53, "mean_absolute_difference_as_percent_of_the_mean_size": 40.5, "mean_absolute_difference_in_changes_between_members_as_percent_of_their_mean_size": null}, "PBEsol against r²SCAN+rVV10": {"on_each_member's_sign": {"agree": 2, "disagree": 0}, "on_each_pair's_order": {"agree": 0, "disagree": 0, "too_close_to_tell": 1}, "mean_difference": -1.5, "mean_absolute_difference_as_percent_of_the_mean_size": 16.0, "mean_absolute_difference_in_changes_between_members_as_percent_of_their_mean_size": null}}}, {"quantity": "the polarisation that reverses by the tetragonal structure, in μC/cm²", "methods_and_checks": ["DFT, from structures that the learned potential PET-MAD proposed. Each semilocal functional has its own relaxations, and any other method is a single point on those of r²SCAN+rVV10. A film is a bulk cell, strained from its own composition's stress-free polar phase. The nearest checks against measurements follow, for r²SCAN+rVV10. The polarisation by the tetragonal route, against spontaneous ones inferred from Y-doped HfO2 films: 12% off on 3 values (mark 20%). This met our marks. That polarisation, against √3 times the remanent one of (111) HfO2 films with Ce, Y or Zr: 2.1 times as large on 5 values (mark 20%); the changes are 46% off; 2 of 2 go the right way. This missed our marks. A remanent value counts only the part of a film that is polar and switches."], "members": [{"member": "Hf0.5Zr0.5O2", "note": "The polar phase isn't kept in r²SCAN.", "r²SCAN+rVV10": 37.5, "PBEsol": 38.5, "LDA": 43.0}, {"member": "HfO2", "note": "The polar phase isn't kept in r²SCAN.", "r²SCAN+rVV10": 37.9, "PBEsol": 38.6, "LDA": 43.3}, {"member": "ZrO2", "note": "Its own record lists a doubt. In r²SCAN, the reversed state of the route by the tetragonal structure relaxed to a structure nearer to the monoclinic phase.", "r²SCAN+rVV10": 36.6, "PBEsol": 37.8, "LDA": 42.4}], "agreement": {"margin": 0.3, "all methods": {"on_each_member's_sign": {"agree": 3, "disagree": 0}, "on_each_pair's_order": {"agree": 2, "disagree": 0, "too_close_to_tell": 1}}, "PBEsol against r²SCAN+rVV10": {"on_each_member's_sign": {"agree": 3, "disagree": 0}, "on_each_pair's_order": {"agree": 2, "disagree": 0, "too_close_to_tell": 1}, "mean_difference": 0.967, "mean_absolute_difference_as_percent_of_the_mean_size": 2.6, "mean_absolute_difference_in_changes_between_members_as_percent_of_their_mean_size": 38.5}, "LDA against r²SCAN+rVV10": {"on_each_member's_sign": {"agree": 3, "disagree": 0}, "on_each_pair's_order": {"agree": 2, "disagree": 0, "too_close_to_tell": 1}, "mean_difference": 5.57, "mean_absolute_difference_as_percent_of_the_mean_size": 14.9, "mean_absolute_difference_in_changes_between_members_as_percent_of_their_mean_size": 30.8}}}, {"quantity": "the polarisation that reverses across the cation planes, in μC/cm²", "methods_and_checks": ["DFT, from structures that the learned potential PET-MAD proposed. Each semilocal functional has its own relaxations, and any other method is a single point on those of r²SCAN+rVV10. A film is a bulk cell, strained from its own composition's stress-free polar phase. The nearest checks against measurements follow, for r²SCAN+rVV10. The polarisation by the tetragonal route, against spontaneous ones inferred from Y-doped HfO2 films: 12% off on 3 values (mark 20%). This met our marks. That polarisation, against √3 times the remanent one of (111) HfO2 films with Ce, Y or Zr: 2.1 times as large on 5 values (mark 20%); the changes are 46% off; 2 of 2 go the right way. This missed our marks. A remanent value counts only the part of a film that is polar and switches."], "members": [{"member": "Hf0.5Zr0.5O2", "note": "The polar phase isn't kept in r²SCAN.", "r²SCAN+rVV10": 72.1, "PBEsol": 71.6, "LDA": 68.8}, {"member": "HfO2", "note": "The polar phase isn't kept in r²SCAN.", "r²SCAN+rVV10": 72.8, "PBEsol": 72.2, "LDA": 69.3}, {"member": "ZrO2", "r²SCAN+rVV10": 72.1, "r²SCAN": 76.1, "PBEsol": 71.5, "LDA": 68.6}], "agreement": {"margin": 0.3, "all methods": {"on_each_member's_sign": {"agree": 3, "disagree": 0}, "on_each_pair's_order": {"agree": 2, "disagree": 0, "too_close_to_tell": 1}}, "PBEsol against r²SCAN+rVV10": {"on_each_member's_sign": {"agree": 3, "disagree": 0}, "on_each_pair's_order": {"agree": 2, "disagree": 0, "too_close_to_tell": 1}, "mean_difference": -0.567, "mean_absolute_difference_as_percent_of_the_mean_size": 0.8, "mean_absolute_difference_in_changes_between_members_as_percent_of_their_mean_size": 14.3}, "LDA against r²SCAN+rVV10": {"on_each_member's_sign": {"agree": 3, "disagree": 0}, "on_each_pair's_order": {"agree": 2, "disagree": 0, "too_close_to_tell": 1}, "mean_difference": -3.43, "mean_absolute_difference_as_percent_of_the_mean_size": 4.7, "mean_absolute_difference_in_changes_between_members_as_percent_of_their_mean_size": 28.6}}}]}